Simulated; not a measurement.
{"formula": "NiCo3F8", "space_group": "P1", "property": "magnetic ordering temperature, exchange couplings and magnons", "method": {"name": "r²SCAN+U (U = 2.4 eV on Ni and 2.3 eV on Co) fit to collinear orders' energies, with a classical Monte Carlo", "program": "The DFT code and UppASD 6.0.2", "known_error": "On oxides and fluorides with a U it was mostly too low, and came within a quarter of the measured ordering temperature for 7 of 9 in our first test but only 1 of 11 in a second, where it gave 0.1 to 2 times the measured one, and it was far too high for a ferromagnetic iodide."}, "notes": ["The couplings are from the energies of collinear orders, with the relaxed crystal held. 24 runs were made, in cells of up to 48 atoms. The k-meshes have 18 to 36 points.", "The magnons are from linear spin-wave theory without anisotropy.", "The Curie–Weiss temperature is much rougher than an ordering temperature, and can have the wrong sign where couplings compete.", "A coupling's neighbours are the number of such pairs that an atom of its first site has, on average.", "With a U the couplings and magnons may still be too strong. Classical spins order too low, which can hide that in the temperature.", "An element's sites are numbered as they come in the structure.", "The remaining notes are on the crystal's structure and ground state.", "In our tests on five chlorides and bromides, the gap in r²SCAN with a U was up to 1.5 eV too narrow. We have tested no fluoride, whose gap may be several eV too narrow.", "r²SCAN+U can choose the wrong magnetic order, or give one to a crystal that really has none.", "With a U, an order of the d orbitals can distort a crystal far more than it really does."], "caution": "Some of these results are doubtful; see the notes after them.", "structure": {"cell": {"a": 4.025, "b": 6.686, "c": 6.687, "alpha": 72.41, "beta": 89.86, "gamma": 72.83}, "sites": [["Ni", "1a", 0, 0, 0], ["Co", "1a", 0.5892, 0.8041, 0.3954], ["Co", "1a", 0.6883, 0.6162, 0.9946], ["Co", "1a", 0.8983, 0.1908, 0.4], ["F", "1a", 0.0602, 0.8771, 0.3334], ["F", "1a", 0.1554, 0.6859, 0.9923], ["F", "1a", 0.4315, 0.1265, 0.4021], ["F", "1a", 0.5308, 0.9387, 0.0479], ["F", "1a", 0.6702, 0.6783, 0.6936], ["F", "1a", 0.7383, 0.5279, 0.3181], ["F", "1a", 0.8569, 0.2787, 0.0727], ["F", "1a", 0.9381, 0.1282, 0.7022]], "relaxed_in": "r²SCAN+U (U = 2.4 eV on Ni and 2.3 eV on Co)", "starting_structure": "a calculated one from the Alexandria database"}, "values": {"neel_temperature_K": 24, "mean_field_temperature_K": 87, "curie_weiss_temperature_K": -87, "model_keeps_the_order": true, "magnon_bandwidth_meV": 21, "fastest_magnon_speed_km_per_s": 5.0, "slowest_magnon_speed_km_per_s": 0.35, "mean_spins_with_what_they_induce_μB": {"Ni": 2.0, "Co3": 3.0, "Co2": 3.0, "Co1": 3.0}, "chief_couplings": [{"pair": "Co3–Co2", "distance_Å": 3.18, "neighbours": 1, "spins": "parallel", "J_meV": -0.43}, {"pair": "Ni–Co2", "distance_Å": 3.18, "neighbours": 1, "spins": "opposed", "J_meV": -0.43}, {"pair": "Ni–Co2", "distance_Å": 3.18, "neighbours": 1, "spins": "parallel", "J_meV": -0.31}, {"pair": "Ni–Co2", "distance_Å": 3.92, "neighbours": 1, "spins": "opposed", "J_meV": -2.7}, {"pair": "Co3–Co1", "distance_Å": 3.19, "neighbours": 1, "spins": "parallel", "J_meV": -0.21}, {"pair": "Co3–Co1", "distance_Å": 3.91, "neighbours": 1, "spins": "opposed", "J_meV": -3.5}, {"pair": "Ni–Co1", "distance_Å": 3.23, "neighbours": 1, "spins": "parallel", "J_meV": -0.41}, {"pair": "Ni–Co1", "distance_Å": 3.26, "neighbours": 1, "spins": "opposed", "J_meV": -0.5}, {"pair": "Co2–Co1", "distance_Å": 3.26, "neighbours": 1, "spins": "opposed", "J_meV": -0.6}, {"pair": "Co2–Co1", "distance_Å": 3.8, "neighbours": 1, "spins": "opposed", "J_meV": -10.4}, {"pair": "Ni–Co3", "distance_Å": 3.27, "neighbours": 1, "spins": "opposed", "J_meV": -1.1}, {"pair": "Ni–Co3", "distance_Å": 3.81, "neighbours": 1, "spins": "opposed", "J_meV": -13.7}, {"pair": "Ni–Ni", "distance_Å": 4.03, "neighbours": 2, "spins": "opposed", "J_meV": -3.1}, {"pair": "Co3–Co3", "distance_Å": 4.03, "neighbours": 2, "spins": "opposed", "J_meV": -2.7}, {"pair": "Co2–Co2", "distance_Å": 4.03, "neighbours": 2, "spins": "opposed", "J_meV": -2.5}, {"pair": "Co1–Co1", "distance_Å": 4.03, "neighbours": 2, "spins": "opposed", "J_meV": -4.1}]}, "ground_state": {"method": "r²SCAN+U", "program": "dft", "energy_above_hull_meV_per_atom": 109, "magnetic_order": "antiferromagnetic"}, "notes_on_the_results": {"notes": ["They are fitted to E = −Σ J e·e over pairs of unit vectors, so a positive J favours parallel spins. There are 17 couplings, out to 4.0 Å, which take in those of longer bonds. Of the couplings, 1 is too small to tell from none, and taken as none. The fit misses the energies by 0.08 meV per spin, where those energies span 23 meV per spin.", "All of one atom's couplings add up to: Ni +23.9, Co3 +23.0, Co2 +18.4, Co1 +22.6 meV. In such a sum each counts as positive where it favours this order. In the model, parallel spins lie 23 meV per spin above this order, with the structure held.", "In the model this order is stable against every small turn, so no spiral, canting or other order lies lower.", "In one direction its order has next to no stiffness, since its layers or chains are hardly coupled or since couplings cancel, and a lone layer or chain of such spins never quite orders. So the Monte Carlo's figure is only an estimate: the temperature at which the order spreads across the finite sample that was simulated, or across one of its layers. Whether and where the real crystal orders would depend on its anisotropy and on quantum fluctuations, which are left out.", "With the same couplings, quantum spins that all had one S would have mean-field and Curie–Weiss temperatures (S + 1)/S times as large as these classical ones. But the model's moments differ in size, and if the real spins do too, no such factor holds.", "The remaining notes are on the crystal's structure and ground state.", "The crystal's structure is within 0.1 Å of space group Cm.", "The crystal's relaxation began in space group Cm with 12 atoms in the primitive cell, and didn't keep that symmetry."]}, "run_times": {"this_property": ["r²SCAN+U single point, 24 runs (spin-polarised): from 15 s (24 atoms, 36 k-points) to 38 s (48 atoms, 18 k-points) on 16 vCPUs (AMD EPYC), summing to 11 min.", "UppASD, classical Heisenberg Monte Carlo temperature scan with the model's ground state and spin waves (8 spins and 32 couplings per cell, supercells of some thousands of spins): 40 s on 16 vCPUs (Intel Xeon).", "Together these used 3.0 vCPU-hours."]}}